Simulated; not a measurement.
{"formula": "Ag2NiSnF8", "space_group": "P2/m", "property": "effective masses", "method": {"name": "r²SCAN+U without spin–orbit coupling or phonons, as the bare bands' conductivity masses, averaged over each edge's carriers at 300 K", "program": "The DFT code and BoltzTraP2 26.3.1"}, "notes": ["A carrier's mass is the harmonic mean over directions.", "The distance to the next band is the least at one k-point, among the states within 0.1 eV of the edge.", "Spin–orbit coupling on its heavy atoms can change the masses markedly.", "The moments are held in their order, which a real crystal may have lost at 300 K. Another order, even of nearly the same energy, can halve or double a heavy mass.", "Values are capped at 50 mₑ. A heavier mass is only rough, and the interpolation's noise can make it far too light.", "These masses can depend strongly on the U, and with the same U two codes differed by a quarter in one of our tests. Real carriers in such a crystal may hop as small polarons, which are left out.", "The remaining notes are on the crystal's structure and ground state.", "In our tests on five chlorides and bromides, the gap in r²SCAN with a U was up to 1.5 eV too narrow. We have tested no fluoride, whose gap may be several eV too narrow.", "r²SCAN+U can choose the wrong magnetic order, or give one to a crystal that really has none."], "caution": "Some of these results are doubtful; see the notes after them.", "structure": {"cell": {"a": 5.054, "b": 6.361, "c": 5.578, "beta": 91.76}, "sites": [["Ag", "2i", 0, 0.23, 0], ["Ni", "1g", 0.5, 0, 0.5], ["Sn", "1h", 0.5, 0.5, 0.5], ["F", "2m", 0.2725, 0, 0.223], ["F", "2n", 0.264, 0.5, 0.2143], ["F", "4o", 0.2947, 0.263, 0.6372]], "relaxed_in": "r²SCAN+U (U = 2.4 eV on Ni)", "starting_structure": "a calculated one from the Alexandria database"}, "values": {"electron_mass_mₑ": 0.56, "electron_masses_by_direction_mₑ": {"at 5° from [101]": 0.51, "along b": 0.55, "at 11° from [10−1]": 0.65}, "electron_density_of_states_mass_mₑ": 0.56, "effective_density_of_conduction_states_at_300_K_per_cm3": 1.1e+19, "distance_to_the_next_conduction_band_of_its_spin_eV": 1.45, "hole_mass_mₑ": 9.3, "hole_masses_by_direction_mₑ": {"at 2° from [101]": 3.5, "along b": "over 50", "at 4° from [10−1]": "over 50"}, "hole_density_of_states_mass_mₑ": 16, "effective_density_of_valence_states_at_300_K_per_cm3": 1.6e+21, "distance_to_the_next_valence_band_of_its_spin_eV": 0.0}, "ground_state": {"method": "r²SCAN+U", "program": "dft", "energy_above_hull_meV_per_atom": 80, "magnetic_order": "antiferromagnetic"}, "notes_on_the_results": {"notes": ["Holes: 3.46 mₑ at 2° from [101], 53 along b and 76 at 4° from [10−1], with a harmonic mean of 9.34. Their density-of-states mass, with all bands and valleys, is 15.9 mₑ. At the edge's own wavevector, the next band of its spin lies 0.13 eV lower. Among the states within 0.1 eV of the edge, that vertical distance falls to zero.", "The gap of these bands, 1.74 eV, is well under HSE06's, 3.15, but HSE06 can overstate the gaps of such compounds, so either may be the nearer.", "The magnetic cell is twice as large as the crystal's primitive cell. That folds the bands, so the next band can be the same one, brought from another wavevector.", "A check of the slopes at some points suggests that the interpolation makes the holes about 8% too heavy."], "on_the_method": {"known_error": "We have no test on magnets or on bands as narrow as its holes', whose masses depend strongly on the functional and the U, and whose real carriers often hop as small polarons."}}, "run_times": {"this_property": ["r²SCAN+U single point with band energies, 5 runs (24 atoms, 120 k-points, spin-polarised): from 43 s (bands at 51 k-points) to 1.8 min (bands at 320 k-points) on 16 vCPUs (AMD EPYC), summing to 6.3 min.", "BoltzTraP2, band interpolation and Boltzmann transport (24 atoms, 16 bands, 568 irreducible k-points): 10 s on 4 vCPUs (AMD EPYC).", "Together these used 1.7 vCPU-hours."]}}